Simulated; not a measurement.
{"material": "A free film of tetragonal (P4₂/nmc) HfO2 with (112) faces, 8 layers of cations thick, at its crystal's own lattice, with 1 × (O replaced by 2 F) on each face of the cell", "series": ["A free film of tetragonal (P4₂/nmc) HfO2 with (112) faces, 8 layers of cations thick, at its crystal's own lattice, with both faces ended alike. What changes is the ending.", "A free film of HfO2 with faces that come from the fluorite cube's {110}, 8 layers of cations thick, at its crystal's own lattice, with 1 × (O replaced by 2 F) on each face of the cell. What changes is the phase and its face.", "A free film of a compound in the phase tetragonal (P4₂/nmc) with (112) faces, 8 layers of cations thick, at its crystal's own lattice, with 1 × (O replaced by 2 F) on each face of the cell. What changes is the compound.", "A free film of tetragonal (P4₂/nmc) HfO2 with (112) faces, 8 layers of cations thick, at its crystal's own lattice, with n × (O replaced by 2 F) on each face of the cell. What changes is the number n."], "method": "Plane-wave PAW DFT in VASP 6.6.1, with static nuclei and a 600 eV cutoff, on a neutral periodic film of Hf16O30F4 with 14 Å of vacuum and a dipole correction. It was cut from the crystal's r²SCAN+rVV10 structure (indexed on a cell of 3.565, 3.565 and 5.157 Å at 90.0°, 90.0° and 90.0°), with a face of 5.042 × 7.212 Å at 90.0°. Energies are on a 2×1 k-mesh that is shifted off Γ. Levels are on a 2×2 one with Γ, which can miss a band's edge, and so are HSE06's energies, as differences from r²SCAN+rVV10's. One-shot HSE06 is HSE06's energy and levels on r²SCAN+rVV10's orbitals, without self-consistency. There is no vibrational energy, substrate or electrode. The learned potential PET-MAD, with an electrostatic term of ours, relaxed 429 arrangements of a face on 1 cut of the crystal, with the inside held, and then 65 whole films. With its steps, r²SCAN+rVV10 relaxed 3 structures, and this is the lowest that keeps the phase. The others ended -0.96 and -0.96 eV from it. One that only DFT keeps may have little or no barrier against leaving its phase. No larger cell was searched, and no other phase unless the film fell into it. Every atom was free, with no symmetry. The other functionals' values are single points on that structure and on its crystal's. By our own marks, a film keeps its phase if at most a twentieth of its middle layers' bonds break, as few are new, and as vectors they lie within 0.3 Å of the crystal's on average, and keep 40% of the differences between their lengths. A bond that moves by over 1.2 Å counts as broken.", "known_errors": ["We have no measured energy for this sort of ending.", "The crystals' ionisation energies in HSE06, one-shot or self-consistent, against 9 from photoemission on oxides and GaN: 7% off on average (our mark is 10%), and 3 are too large in size; the changes between them are 71% off (mark 50%), and 24 of 27 go the right way. This missed our marks.", "A search with twice the effort, from another seed, found a lower form, by over 0.02 J/m², in 3 of 34 films with an ending or moved ions that keep their phase. The largest gain was 0.09 J/m², or 8% of their mean surface energy.", "The records give the forms so found, but a film with no such start may have missed as much.", "In PBEsol, Quantum ESPRESSO's energies for each area differ from VASP's by 1.1% on average, in 82 of our bare films.", "On average over the 348 of our bare HfO2 films that had both, one-shot HSE06 differs from self-consistent HSE06 by 0.3% in the energy for each area, +0.05 eV (+0.6%) in the ionisation energy and +0.13 eV (+2.5%) in the gap.", "Another code, our DFT code, with its own PAW files, puts the polar, antipolar and tetragonal crystals' r²SCAN+rVV10 energies over the monoclinic's within 2.1 meV per cation of VASP's, and within 3.5%."], "doubts": ["Some of these results are doubtful; see the notes after them."], "thickness_at_the_crystal's_density_nm": 1.44, "r²SCAN+rVV10_phase": "Of the 96 bonds that its middle has as cut, it has broken 4, and it has made 0 new. As vectors they lie 0.25 Å from the crystal's, and have 105% of the differences between their lengths. The coordination there is 6.5. So it keeps its phase. It is only metastable, as another film that was found lies 0.96 eV a cell (60 meV per cation) lower in r²SCAN+rVV10, at the same lattice. Of the 96 bonds that that one's middle has as cut, it has broken 12, and it has made 0 new. As vectors they lie 0.52 Å from the crystal's, and have 122% of the differences between their lengths. The coordination there is 6.8. So it has left its phase, as it was cut. Of the compound's crystals that we calculated, each turned and strained to fit, the nearest to its middle is polar orthorhombic (Pca2₁), with the atoms a root-mean-square 0.08 Å off, and the next is rhombohedral (R3), at 0.29 Å.", "energies": {"about": "The film's energy over that of its crystal and the gases, for the area of its two faces, so it's their mean. The cell takes up 4 HF and gives off 2 H2O, as free molecules at 0 K.", "surface_energy_J_per_m2": {"r²SCAN+rVV10": 0.542, "r²SCAN": 0.284, "PBEsol": 0.299, "LDA": 0.492, "one-shot HSE06": 0.188, "HSE06": 0.185, "spread_as_percent_of_the_main_value": 66}, "the_compound's_usual_phase": "monoclinic (P2₁/c)", "the_film's_energy_over_that_phase's_crystal_and_the_gases_meV_per_cation": {"r²SCAN+rVV10": 281.6, "r²SCAN": 228.0, "PBEsol": 219.7, "LDA": 254.2, "one-shot HSE06": 208.8, "HSE06": 207.3}, "its_own_crystal's_part_of_that_meV_per_cation": {"r²SCAN+rVV10": 127.8, "r²SCAN": 147.5, "PBEsol": 134.8, "LDA": 114.6, "one-shot HSE06": 155.5, "HSE06": 154.7}, "coverage": "2.75 × (O replaced by 2 F) per nm²", "energy_of_the_change_from_the_bare_film_eV": {"for": "each (O replaced by 2 F)", "r²SCAN+rVV10": -3.507, "r²SCAN": -3.519, "PBEsol": -3.187, "LDA": -3.224, "one-shot HSE06": -3.416, "HSE06": -3.409, "methods_agree_on_the_sign": "yes"}}, "r²SCAN+rVV10_stress": {"about": "The film's stress beyond its crystal's, as the mean of its two faces. It's positive where a face would shrink, and x is along the cell's first axis.", "surface_stress_N_per_m": {"xx": -2.28, "yy": 3.69, "xy": 1.03}}, "levels_eV": {"the_top's_vacuum_over_the_bottom's": {"r²SCAN+rVV10": 0.02, "r²SCAN": 0.02, "PBEsol": 0.02, "LDA": 0.02, "HSE06": 0.02}, "about_the_edges": "Against the vacuum beside each face. The film's own edges are its last filled and first empty levels, wherever in the film they lie. The crystal's edges are those of the bulk, placed by the mean potential at the middle layers' cations, so they leave out surface states and confinement.", "the_film's_own_edges": {"r²SCAN+rVV10": {"top": {"ionisation_energy": 8.7, "electron_affinity": 3.83}, "bottom": {"ionisation_energy": 8.67, "electron_affinity": 3.81}, "gap": 4.86}, "one-shot HSE06": {"top": {"ionisation_energy": 9.46, "electron_affinity": 3.3}, "bottom": {"ionisation_energy": 9.43, "electron_affinity": 3.28}, "gap": 6.15}, "HSE06": {"top": {"ionisation_energy": 9.52, "electron_affinity": 3.48}, "bottom": {"ionisation_energy": 9.49, "electron_affinity": 3.46}, "gap": 6.04}}, "the_crystal's_edges": {"r²SCAN+rVV10": {"top": {"ionisation_energy": 9.13, "electron_affinity": 3.96}, "bottom": {"ionisation_energy": 9.11, "electron_affinity": 3.93}, "gap": 5.17}, "one-shot HSE06": {"top": {"ionisation_energy": 9.84, "electron_affinity": 3.49}, "bottom": {"ionisation_energy": 9.82, "electron_affinity": 3.47}, "gap": 6.35}, "HSE06": {"top": {"ionisation_energy": 9.95, "electron_affinity": 3.7}, "bottom": {"ionisation_energy": 9.92, "electron_affinity": 3.67}, "gap": 6.25}}, "change_in_the_crystal's_ionisation_energy_from_the_bare_film_as_the_faces'_mean": {"r²SCAN+rVV10": 2.86, "one-shot HSE06": 2.86, "HSE06": 3.02, "methods_agree_on_the_sign": "yes"}}, "r²SCAN+rVV10_structure": {"about": "Coordinations are Hoppe's effective ones, with their weighted bond lengths. An anion's charge is Bader's, with its hydrogens'. A face's anions are those down to 1.2 Å under its outer layer of cations.", "space_group_within_0.05_A": "P1", "its_cut_leaves_two_like_faces": true, "the_crystal": {"coordination": 6.8, "bond_A": 2.143, "bader_charge_e": 2.67, "anions": ["8 O on 4 cations at 2.21 Å, -1.34 e"]}, "layers_of_cations_from_the_top": {"coordination": [5.6, 6.1, 6.7, 6.2, 6.2, 6.7, 6.1, 5.6], "bond_A": [2.062, 2.104, 2.142, 2.117, 2.118, 2.141, 2.104, 2.062], "bader_charge_e": [2.67, 2.65, 2.68, 2.66, 2.66, 2.68, 2.65, 2.67]}, "spacings_between_them_A": [1.62, 1.919, 1.778, 1.861, 1.776, 1.922, 1.616], "their_changes_from_the_crystal's_percent": [-10.1, 6.5, -1.4, 3.2, -1.5, 6.6, -10.3], "each_face's_anions_and_any_foreign_ones_inside": {"top": ["2 F on 1 cation at 1.92 Å, -0.70 e", "3 O on 3 cations at 2.08 Å, -1.29 e"], "bottom": ["2 F on 1 cation at 1.92 Å, -0.70 e", "3 O on 3 cations at 2.08 Å, -1.29 e"]}, "cell_A": [[5.042, 0.0, 0.0], [0.0, 7.212, 0.0], [0.0, 0.0, 30.3]], "fractional_positions": {"F": "0.9487 0.8572 0.7691; 0.7706 0.2144 0.7393; 0.7342 0.6669 0.2617; 0.5489 0.0216 0.2309", "O": "0.2700 0.5784 0.7150; 0.7930 0.5738 0.7039; 0.2189 0.0767 0.7005; 0.7351 0.8778 0.6641; 0.7646 0.2919 0.6499; 0.2686 0.3603 0.6461; 0.2439 0.7971 0.6440; 0.6942 0.6098 0.5982; 0.1932 0.0854 0.5969; 0.7005 0.0420 0.5853; 0.1685 0.5609 0.5766; 0.7041 0.3410 0.5387; 0.2360 0.8509 0.5358; 0.2148 0.2848 0.5254; 0.7406 0.7906 0.5242; 0.7600 0.0883 0.4758; 0.2866 0.5952 0.4746; 0.2643 0.0286 0.4642; 0.7973 0.5384 0.4612; 0.3319 0.3186 0.4235; 0.7990 0.8373 0.4147; 0.3060 0.7941 0.4032; 0.8065 0.2688 0.4018; 0.2566 0.0825 0.3560; 0.2324 0.5191 0.3539; 0.7362 0.5867 0.3504; 0.7654 0.0016 0.3359; 0.2819 0.8027 0.2996; 0.7077 0.3057 0.2961; 0.2307 0.3014 0.2850", "Hf": "0.0297 0.8113 0.7091; 0.0300 0.3430 0.7033; 0.5136 0.5867 0.6586; 0.4645 0.0799 0.6468; 0.9816 0.8241 0.5894; 0.9736 0.3205 0.5893; 0.4757 0.5734 0.5344; 0.4932 0.0738 0.5271; 0.0071 0.8056 0.4729; 0.0244 0.3056 0.4657; 0.5262 0.5592 0.4108; 0.5184 0.0554 0.4105; 0.0353 0.7993 0.3531; 0.9868 0.2929 0.3414; 0.4711 0.5368 0.2969; 0.4705 0.0683 0.2909"}}, "notes_on_the_results": {"doubts": ["Any faces with which it leaves its phase are passed over, so its faces needn't be those that it has at other thicknesses.", "The bare film that its change counts from is only metastable, 0.30 J/m² over one that has left the phase, in r²SCAN+rVV10.", "No barrier towards the lower film was calculated, so this one may only rest on a shoulder on the way there."]}, "run_times": ["a crystal's r²SCAN+rVV10 relaxation in VASP, with steps from PET-MAD, 6 runs (12 atoms): 264 to 519 s each on 8 vCPUs (AMD EPYC).", "a search of the faces with the learned potential PET-MAD, 5 runs (48 to 50 atoms): 199 to 522 s each on 16 vCPUs (AMD EPYC, Intel Xeon).", "a film's r²SCAN+rVV10 relaxation in VASP, with steps from PET-MAD, 17 runs (48 to 50 atoms): 359 to 2,292 s each on 16 vCPUs (AMD EPYC, Intel Xeon).", "relaxations with the learned potential PET-MAD, 4 runs (48 to 50 atoms): 54 to 169 s each on 8 vCPUs (AMD EPYC, Intel Xeon).", "a film's single points in VASP, in r²SCAN+rVV10, r²SCAN, PBEsol and the LDA, with Bader's charges by critic2, 2 runs (48 to 50 atoms): 530 to 836 s each on 16 vCPUs (AMD EPYC).", "a film's one-shot HSE06 single point in VASP, after one in r²SCAN+rVV10, 2 runs (48 to 50 atoms): 692 to 748 s each on 16 vCPUs (AMD EPYC).", "a film's HSE06 single point in VASP, after one in r²SCAN+rVV10, 2 runs (48 to 50 atoms): 4,043 to 5,829 s each on 32 vCPUs (AMD EPYC).", "a crystal's single points in VASP, in r²SCAN+rVV10, r²SCAN, PBEsol and the LDA, with Bader's charges by critic2, 2 runs (12 atoms): 172 to 288 s each on 8 vCPUs (AMD EPYC, Intel Xeon).", "a crystal's one-shot HSE06 single point in VASP, after one in r²SCAN+rVV10, 3 runs (12 atoms): 135 to 157 s each on 8 vCPUs (AMD EPYC).", "a crystal's HSE06 single point in VASP, after one in r²SCAN+rVV10, 3 runs (12 atoms): 583 to 984 s each on 32 vCPUs (AMD EPYC).", "a crystal's r²SCAN+rVV10 relaxation in VASP, with steps from PET-MAD, 3 runs (12 to 24 atoms): 415 to 482 s each on 16 vCPUs (AMD EPYC).", "a crystal's single points in VASP, in r²SCAN+rVV10, r²SCAN, PBEsol and the LDA, with Bader's charges by critic2 (12 atoms): 176 s on 16 vCPUs (AMD EPYC).", "a molecule's r²SCAN+rVV10 relaxation in VASP, and its single points in the other functionals, 2 runs (2 to 3 atoms): 457 to 496 s each on 16 vCPUs (AMD EPYC)."]}